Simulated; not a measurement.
{"step": "Si–Si + H₂O → Si–OH + H–Si", "site": "a vacancy of O", "place": "1.2 Å into the amorphous SiO₂ from interface 1, amorphous HfO₂ under amorphous SiO₂", "stack": "amorphous HfO₂ on amorphous SiO₂ (model 2)", "series": ["the reactions of one O vacancy (at O76, a vacancy of O) in a stack of amorphous HfO₂ on amorphous SiO₂ (model 2), by the reagent", "the step Si–Si + H₂O → Si–OH + H–Si, at the O vacancy of amorphous SiO₂ in a stack of amorphous HfO₂ on amorphous SiO₂ (model 2), by its depth at interface 1, amorphous HfO₂ under amorphous SiO₂"], "model": "The clean cell has 225 atoms and is 11.0 × 11.0 Å in the plane. It repeats 12 Å of amorphous HfO₂ and 13 Å of amorphous SiO₂, with no vacuum. The periodic stack has 12 Å of amorphous HfO₂ and 13 Å of amorphous SiO₂, with two abrupt interfaces and no hydrogen. Both glasses were melted and quenched together, with walls to keep their cations from mixing, on the learned potential NEP89, and then annealed on the learned potential PET-MAD, while a restraint kept the layers from polarising along the normal. This one was chosen from 12 that r²SCAN relaxed, by their energies, gaps, built-in fields and odd coordinations. r²SCAN aged it by keeping whichever of 630 local disturbances lowered it, and relaxed its atoms and its period at a fixed area. It is one model of many possible local structures.", "method": "Plane-wave PAW DFT in our DFT code, with waves that fade out about a cutoff of 510 eV and end at 561, the one k-point (¼, ¼, ¼) and 0.01 eV of Gaussian smearing. A model of springs sketched routes for this step, with its possible partners and the sides from which they meet. A learned potential followed those, and proposed 4 routes. The meta-GGA r²SCAN took a single point at each one's top, and relaxed the ends of each, with all atoms free in a fixed lattice. It ran a climbing-image nudged elastic band of five inner images on 3 of them, and the one with about the lowest top is given, with a preference for the named bonds and for low ends. The screened hybrid HSE06 then relaxed that route's ends and band again. The values in the double range-separated hybrid HISS are single points on HSE06's structures. The values in r²SCAN+rVV10 and the GGA RPBE are single points on r²SCAN's structures. The periodic images of each stage's fitted dipole are removed by this study's own model of layered dielectrics. Every functional's start, top and end were solved with a search for lower electronic states. This is one step at one site of one model, and another mechanism can be lower. The energies have no vibrations, tunnelling or temperature.", "known_errors": "Against 10 measured activation energies of H₂'s reaction with dangling bonds and of the H's loss, with zero-point terms, HSE06 was 0.35 eV off on average (16% of their size). That missed our marks, but beat predicting no change between like cases. The others' mean misses were: HISS 0.36 eV (17%), r²SCAN 0.39 eV (18%). At the Si and Ge of a channel, its barriers counted from H₂ in the gas were on average 0.33 eV too low (21%), and its energies to free an H atom 0.48 eV too high (18%). Some of the measured barriers count from H₂ dissolved in the oxide, which could move that first error by 0.1 eV (6%) either way. Those are all in Si, SiGe, SiC or SiO₂, and no other material's, passivant's or step's energy was checked. In 162 cases drawn at random, a wider search from another seed found a top over 0.1 eV lower in r²SCAN for 11, by up to 1.05 eV (65% of its barrier). In 124 cases, VASP's r²SCAN barrier on the same structures differed by 0.01 eV on average (0.9%). A site alone was relaxed once from the clean stack's structure, with no search for lower forms. ", "conventions": "The reaction energy is the end's less the start's. Each is this route's own local minimum, with the reactants or the products side by side, and their lowest form can lie well under it. Atoms keep their numbers in the clean stack, but for added ones and the site's own H, which follow those, and z runs across the layers. Each near atom is given in one periodic image, so a bond may cross the cell's edge. An IAO charge is an atom's charge in our DFT code's intrinsic atomic orbitals.", "bonds_in_HSE06": {"broken": ["Si135–Si151", "O226–H228"], "formed": ["Hf15–O216", "Si135–O226", "Si151–H228"]}, "barrier_eV": {"HSE06": 2.15, "HISS": 2.24, "r²SCAN": 2.01, "r²SCAN+rVV10": 1.99, "RPBE": 2.33}, "reverse_barrier_eV": {"HSE06": 2.23, "HISS": 2.53, "r²SCAN": 2.28, "r²SCAN+rVV10": 2.31, "RPBE": 1.84}, "reaction_energy_eV": {"HSE06": -0.09, "HISS": -0.3, "r²SCAN": -0.27, "r²SCAN+rVV10": -0.32, "RPBE": 0.49}, "eV over the neutral site alone and H₂O in the gas": {"start": {"HSE06": -0.16, "HISS": -0.2, "r²SCAN": -0.34, "r²SCAN+rVV10": -0.54, "RPBE": 0.1}, "top": {"HSE06": 1.99, "HISS": 2.04, "r²SCAN": 1.67, "r²SCAN+rVV10": 1.45, "RPBE": 2.43}, "end": {"HSE06": -0.25, "HISS": -0.49, "r²SCAN": -0.61, "r²SCAN+rVV10": -0.86, "RPBE": 0.59}}, "agreement_of_the_functionals": {"spread_of_the_barrier": "0.34 eV, or 16% of HSE06's barrier", "all_give_the_reaction_energy_one_sign": false}, "paths": {"HSE06": {"distance_along_it_angstrom": [0.0, 1.93, 3.87, 5.78, 7.85, 9.25, 10.93], "uncorrected_energy_eV": [0.0, 0.22, 0.4, 0.55, 2.15, 0.56, -0.09], "lengths_angstrom": {"Hf15–O216": [3.46, 3.47, 3.47, 3.43, 3.32, 2.83, 2.24], "Si135–Si151": [2.38, 2.37, 2.38, 2.36, 2.7, 3.23, 3.37], "Si135–O226": [3.87, 3.48, 3.1, 2.37, 1.82, 1.64, 1.61], "Si151–H228": [4.55, 4.5, 3.6, 2.87, 1.74, 1.43, 1.47], "O226–H228": [0.96, 0.96, 0.96, 0.96, 1.23, 2.0, 2.21]}}, "r²SCAN": {"distance_along_it_angstrom": [0.0, 1.68, 2.85, 4.54, 6.2, 8.11, 10.89], "uncorrected_energy_eV": [0.0, 0.1, 0.22, 0.36, 0.5, 2.01, -0.26], "lengths_angstrom": {"Hf15–O216": [3.43, 3.44, 3.45, 3.44, 3.4, 3.3, 2.24], "Si135–Si151": [2.38, 2.38, 2.38, 2.37, 2.37, 2.69, 3.38], "Si135–O226": [3.81, 3.47, 3.35, 2.83, 2.35, 1.84, 1.62], "Si151–H228": [4.53, 4.62, 4.5, 3.61, 2.83, 1.75, 1.47], "O226–H228": [0.96, 0.96, 0.96, 0.96, 0.96, 1.24, 2.22]}}}, "hydrogen's_vibrations_in_r²SCAN": {"moving_atoms_with_all_others_held": ["H228"], "harmonic_modes_per_cm": {"start": [346, 1112, 3706], "top": ["1108i", 1021, 1774], "end": [783, 1133, 2240]}, "zero_point_energy_to_add_eV": {"barrier": {"H": -0.147, "D": -0.104}, "reverse_barrier": {"H": -0.084, "D": -0.06}, "reaction_energy": {"H": -0.062, "D": -0.044}}}, "rates": {"about": "Estimates as (kT/h) exp(−barrier/kT), with any zero-point term above, and with no entropy or tunnelling. They are for atoms that already lie as at that end, so the supply of a reactant isn't in them. A barrier under 0.15 eV has none, nor has a path with no top between its ends, or an end that is held or that lies over a dip. The isotope ratio is from the harmonic partition functions of the modes above. An error of 0.1 eV is a factor of 18 at 125 °C, and of 6 at 400 °C.", "forward at 125 °C": {"log10_per_second": {"HSE06": -12.4, "HISS": -13.6, "r²SCAN": -10.7, "r²SCAN+rVV10": -10.4, "RPBE": -14.7}, "spread_in_decades": 4.3, "rate_over_that_with_D_for_every_moving_H": 4.2}, "forward at 400 °C": {"log10_per_second": {"HSE06": -1.8, "HISS": -2.5, "r²SCAN": -0.8, "r²SCAN+rVV10": -0.7, "RPBE": -3.2}, "spread_in_decades": 2.5, "rate_over_that_with_D_for_every_moving_H": 2.5}, "reverse at 125 °C": {"log10_per_second": {"HSE06": -14.2, "HISS": -18.0, "r²SCAN": -14.9, "r²SCAN+rVV10": -15.3, "RPBE": -9.3}, "spread_in_decades": 8.7, "rate_over_that_with_D_for_every_moving_H": 2.2}, "reverse at 400 °C": {"log10_per_second": {"HSE06": -2.9, "HISS": -5.2, "r²SCAN": -3.3, "r²SCAN+rVV10": -3.5, "RPBE": 0.0}, "spread_in_decades": 5.2, "rate_over_that_with_D_for_every_moving_H": 1.7}}, "electrons_in_HSE06": {"gap of amorphous HfO₂, eV": 5.55, "start": {"iao_charges": {"O226": -0.8, "H227": 0.38, "H228": 0.4, "Si135": 1.31, "Si151": 1.39}, "localised orbitals over the valence edge of amorphous HfO₂": [{"eV": -0.27, "spin": "both", "filling": 1.0, "largest_shares": {"O226": 0.25, "O173": 0.05}}, {"eV": 0.37, "spin": "both", "filling": 1.0, "largest_shares": {"Si135": 0.23, "Si151": 0.18, "O216": 0.12, "O183": 0.09}}]}, "top": {"iao_charges": {"O226": -0.78, "H227": 0.37, "H228": 0.15, "Si135": 1.57, "Si151": 1.35}, "localised orbitals over the valence edge of amorphous HfO₂": [{"eV": 1.35, "spin": "both", "filling": 1.0, "largest_shares": {"O226": 0.24, "H228": 0.21, "Si151": 0.14, "O183": 0.08}}]}, "end": {"iao_charges": {"O226": -0.84, "H227": 0.4, "H228": -0.2, "Si135": 1.78, "Si151": 1.51}}}, "ends_in_HSE06": {"start": [{"atom": "O226", "bonds_angstrom": {"H228": 0.96, "H227": 0.961}, "bond_angles_degrees": [105.9]}, {"atom": "H227", "bonds_angstrom": {"O226": 0.961}}, {"atom": "H228", "bonds_angstrom": {"O226": 0.96}}, {"atom": "Si135", "bonds_angstrom": {"O196": 1.619, "O172": 1.665, "O183": 1.684, "Si151": 2.376}, "bond_angles_degrees": [93.4, 102.9, 106.5, 110.6, 113.2, 129.0]}, {"atom": "Si151", "bonds_angstrom": {"O216": 1.619, "O87": 1.634, "O82": 1.651, "Si135": 2.376}, "bond_angles_degrees": [94.5, 109.6, 110.3, 110.9, 111.3, 119.3]}], "end": [{"atom": "O226", "bonds_angstrom": {"H227": 0.966, "Si135": 1.613}, "bond_angles_degrees": [120.4]}, {"atom": "H227", "bonds_angstrom": {"O226": 0.966}}, {"atom": "H228", "bonds_angstrom": {"Si151": 1.467}}, {"atom": "Si135", "bonds_angstrom": {"O196": 1.609, "O226": 1.613, "O172": 1.62, "O183": 1.652}, "bond_angles_degrees": [98.3, 102.1, 111.6, 112.2, 114.3, 119.0]}, {"atom": "Si151", "bonds_angstrom": {"H228": 1.467, "O82": 1.626, "O87": 1.627, "O216": 1.649}, "bond_angles_degrees": [93.0, 110.5, 110.8, 111.4, 112.1, 117.9]}]}, "near_atoms_in_HSE06_angstrom": {"start": {"H228": [-2.52, 0.23, 2.57], "O226": [-2.49, 0.25, 1.61], "H227": [-2.03, -0.55, 1.35], "Si135": [0.21, -1.62, -0.43], "Si151": [-0.38, 0.44, -1.44], "O87": [-0.85, 1.69, -0.5], "O172": [-0.95, -2.09, 0.67], "O216": [0.77, 0.94, -2.46], "O82": [-1.66, -0.19, -2.28], "O183": [0.14, -2.47, -1.88], "O196": [1.64, -2.08, 0.19], "O108": [2.63, 0.73, 1.53], "O217": [0.67, 1.99, 2.62], "Si144": [-1.73, 2.88, 0.14], "O214": [-1.33, 3.28, 1.65], "Si121": [2.55, -2.34, 1.48], "Si123": [2.12, 1.41, 2.92], "O89": [1.76, -1.89, 2.81], "Si145": [-1.43, -3.38, 1.57], "Hf2": [-1.75, -2.56, -2.78], "Si127": [-0.66, 2.8, 3.02], "O65": [-3.18, -2.21, -1.45], "O91": [-3.32, 2.62, -0.01], "O93": [3.92, -1.5, 1.29], "Si148": [4.12, 0.08, 1.38], "O43": [2.64, -1.18, -3.27], "Hf21": [2.41, 0.85, -3.64], "O90": [-1.09, -3.17, 3.14], "O199": [3.98, 0.76, -2.35], "O159": [-1.79, 1.98, 3.86], "O189": [-0.71, -4.63, 0.82], "Hf30": [-3.14, 0.46, -3.67], "O118": [-1.41, 1.01, -4.7], "O70": [-3.02, -3.61, 1.55], "O57": [-2.48, -1.43, 4.74], "Hf15": [-0.49, 2.89, -5.02], "Si122": [-2.39, 2.48, 5.28]}, "top, those over 0.1 Å from the start": {"H228": [0.0, 0.0, 0.0], "O226": [0.39, -0.44, 1.08], "H227": [1.27, -0.01, 1.12], "Si135": [0.23, -1.69, -0.23], "Si151": [-0.46, 0.53, -1.59], "O87": [-0.9, 1.85, -0.71], "O172": [-1.12, -2.27, 0.5], "O216": [0.69, 0.97, -2.63], "O82": [-1.74, -0.16, -2.32], "O183": [0.13, -2.28, -1.85], "O196": [1.6, -2.49, 0.18], "O217": [0.74, 2.07, 2.65], "Si144": [-1.76, 2.97, 0.05], "O214": [-1.25, 3.27, 1.54], "Si121": [2.56, -2.53, 1.47], "O89": [1.84, -2.04, 2.82], "Hf2": [-1.77, -2.47, -2.73], "O93": [3.83, -1.56, 1.19], "O159": [-1.78, 2.03, 3.76], "O189": [-0.72, -4.72, 0.87], "O70": [-3.06, -3.75, 1.55]}, "end, those over 0.1 Å from the start": {"H228": [0.95, 0.15, -1.64], "O226": [0.2, -0.38, 0.37], "H227": [1.03, 0.08, 0.52], "Si135": [0.19, -1.92, -0.12], "Si151": [-0.28, 0.86, -1.98], "O87": [-0.65, 1.98, -0.87], "O172": [-1.14, -2.41, 0.67], "O216": [0.37, 1.52, -3.34], "O82": [-1.59, -0.03, -2.35], "O183": [0.1, -2.25, -1.74], "O196": [1.54, -2.68, 0.31], "O108": [2.53, 0.57, 1.48], "O217": [0.63, 1.87, 2.61], "Si144": [-1.64, 2.96, -0.06], "O214": [-1.15, 3.27, 1.44], "Si121": [2.56, -2.63, 1.53], "Si123": [2.07, 1.28, 2.89], "O89": [1.82, -2.07, 2.84], "Si145": [-1.48, -3.64, 1.66], "Hf2": [-1.72, -2.45, -2.75], "Si127": [-0.64, 2.82, 2.89], "O65": [-3.2, -2.03, -1.48], "O91": [-3.19, 2.47, -0.05], "O93": [3.81, -1.67, 1.16], "Si148": [4.02, -0.09, 1.32], "O43": [2.62, -1.04, -3.32], "Hf21": [2.41, 0.98, -3.79], "O90": [-1.11, -3.35, 3.21], "O199": [3.92, 0.84, -2.38], "O159": [-1.89, 2.1, 3.64], "O189": [-0.68, -4.85, 0.91], "O118": [-1.62, 1.02, -4.91], "O70": [-3.04, -3.96, 1.66], "Hf15": [-0.47, 2.87, -4.92], "Si122": [-2.43, 2.51, 5.12]}}, "other_routes_in_r²SCAN": ["Its top lies 0.16 eV under the given one's, and in it Si151–O226 doesn't change as named.", "Its top lies 0.10 eV over the given one's."], "run_times": ["r²SCAN relaxation in our DFT code (225 atoms): 92 s on 16 vCPUs (AMD EPYC).", "r²SCAN single point with a search for lower states in our DFT code, 5 runs (224 to 227 atoms): 206 to 734 s each on 16 vCPUs (AMD EPYC, Intel Xeon).", "sketches of the reaction's routes from a model of springs: 3 s on 2 vCPUs (AMD EPYC).", "searches for saddles and their ends with a learned potential, and not DFT (227 atoms): 81 s on one shared H100.", "r²SCAN single point in our DFT code, 4 runs (227 atoms): 59 to 95 s each on 16 vCPUs (AMD EPYC, Intel Xeon).", "r²SCAN relaxation of a reaction's end in our DFT code, 9 runs (224 to 227 atoms): 152 to 494 s each on 16 vCPUs (AMD EPYC, AMD EPYC 9755, Intel Xeon).", "r²SCAN elastic band in our DFT code, 3 runs (227 atoms): 1,216 to 3,200 s each on 16 vCPUs (AMD EPYC, Intel Xeon).", "HSE06 relaxation in our DFT code (225 atoms): 489 s on 16 vCPUs (AMD EPYC).", "HSE06 single point with a search for lower states in our DFT code, 2 runs (224 to 225 atoms): 50 to 54 s each on one H200.", "HSE06 relaxation of a reaction's end in our DFT code, 2 runs (227 atoms): 606 to 1,216 s each on 16 vCPUs (AMD EPYC, AMD EPYC 9755).", "HSE06 elastic band in our DFT code (227 atoms): 188 s on one H100.", "HSE06 single point with a search for lower states in our DFT code, 3 runs (227 atoms): 963 to 1,788 s each on 32 vCPUs (AMD EPYC, Intel Xeon).", "HSE06 relaxation of a reaction's end in our DFT code (224 atoms): 24 s on one H200.", "HISS single point with a search for lower states in our DFT code, 3 runs (227 atoms): 1,042 to 2,144 s each on 32 vCPUs (AMD EPYC, Intel Xeon).", "HISS single point with a search for lower states in our DFT code (225 atoms): 68 s on one H200.", "HISS single point with a search for lower states in our DFT code (224 atoms): 99 s on one H100.", "RPBE single point with a search for lower states in our DFT code, 5 runs (224 to 227 atoms): 100 to 319 s each on 16 vCPUs (AMD EPYC, Intel Xeon).", "r²SCAN+rVV10 single point with a search for lower states in our DFT code, 5 runs (224 to 227 atoms): 163 to 232 s each on 16 vCPUs (AMD EPYC).", "r²SCAN displacements of hydrogen in our DFT code, 3 runs (227 atoms): 187 to 414 s each on 16 vCPUs (AMD EPYC, Intel Xeon)."]}